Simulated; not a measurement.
{"material": "amorphous SiO₂/largely crystalline HfO₂ with an oxide layer of 75% Pa and 25% Nb", "family": "dipole layers between amorphous silica and largely crystalline hafnia", "design": {"dopant": "Nb", "codopant": "Pa", "share": 75}, "added_cations_1e14_per_cm2": {"Nb": 1.81, "Pa": 5.44}, "method": "Learned potentials made this structure. NEP89 quenched the two films, and PET-MAD relaxed them, and then, with every mass set to 25 u, melted the middle of the stack at 5000 K, held it at 3200 K for 4.5 ps, cooled it to 1400 K in 9 ps and then to 100 K, and relaxed it. r²SCAN at 500 eV (PAW, Γ point, dipole correction) then relaxed it for up to 12 steps, towards 0.12 eV/Å. Atoms tagged 0 stayed where the potentials put them, and those tagged 2 moved as one body. The undoped stacks' and crystalline oxides' values were calculated beforehand in the DFT code, with the same PAW files. A threshold shift is the vacuum step of a blank, which is the same stack with a layer of HfO₂, less this stack's.", "check_against_measurements": "This method missed its check: for six elements, differences between mean shifts were 0.32 V off, where 0.25 was allowed and predicting no change gives 0.44. That supports a large change's direction, and not its size. The other quantities are unchecked. No measured shift was compared for Nb. No measured shift was compared for Pa.", "limits": "There is no silicon channel, gate metal or fixed charge, and the layer was put at the interface by hand. The potentials have no explicit long-range electrostatics. PET-MAD's energies favour large dipoles more than r²SCAN's do, so it probably exaggerates differences between layers. The slab's free faces can set its gap. The melt's height is fixed by an assumed volume for each oxide, which the added thickness mostly repeats.", "note": "This is one small glass. Its step scatters from glass to glass by 0.6 to 1.2 V, depending on the layer, so only the mean of many is a prediction. A state's shares are as the DFT code divides it among the atoms, and another division would give other shares.", "zero_of_the_shifts": "The blank only adds HfO₂ to HfO₂, which should shift nothing, yet its vacuum step lies 0.26 ± 0.05 V from that of the stack with no layer, for an unknown cause. So the zero of these shifts is unsure by about that much, and those from the blank were mostly more negative than the measured ones. This layer's mean shift is negative from the blank and positive from the stack with no layer, so the calculation doesn't show which way it moves a threshold.", "threshold_shift_of_all_cells_V": {"mean": -0.155, "standard_error": 0.06, "cells": 128, "mean_from_the_stack_with_no_layer": 0.11}, "r2SCAN": {"vacuum_step_hafnia_less_silica_eV": -0.958, "slab_gap_eV": 2.778, "highest_filled_state_shares": {"O": 0.95, "Si": 0.0, "Hf": 0.04, "Nb": 0.0, "Pa": 0.0}, "lowest_empty_state_shares": {"O": 0.09, "Si": 0.0, "Hf": 0.0, "Nb": 0.0, "Pa": 0.9}, "threshold_shift_V": -0.591, "largest_force_left_eV_per_angstrom": 0.092, "dopants": {"Nb": {"effective_coordination_number": 4.22, "oxygen_bond_angstrom": 1.859, "share_of_its_oxygens_on_Si": 0.38, "share_of_its_oxygens_on_Hf": 0.25}, "Pa": {"effective_coordination_number": 5.47, "oxygen_bond_angstrom": 2.174, "share_of_its_oxygens_on_Si": 0.33, "share_of_its_oxygens_on_Hf": 0.6}}, "Si_O_Si_bridges": 40, "oxygens_on_one_Si": 16, "O_O_bonds": 0}, "structure_from_the_learned_potentials": {"cell_angstrom": [10.5, 10.5, 30.0], "elements": "O O Si O O O O O O O Si O O O Si Si O O Si Si O O Si Si O O Si O Si Si O Si Si Si Si Si O Si Si O Si O Si O O O O O Si O O O O O O Si O O O O O O O Si O O Si O O O O O Hf O O Hf O O O O O Hf Hf Hf O Hf O O O O Hf O O O Hf O O Hf Hf O O O O O O O Hf O O O Hf Hf Hf O O O O O O O O Hf O O O Hf Hf Hf O Hf O Hf O O Hf O O O O Hf Hf Hf O O O Nb O O O O Pa O O O Pa O O O Pa O O O Pa Nb Pa O O Pa O O O O", "tags": "0101110100101101000010010111110001110000000001010000111101111101111110002112122122111122222122111122112112122111211221212211211212222112112212211111111111111111111111111111", "positions_angstrom": [[8.918, 8.432, 8.445], [5.373, 8.494, 15.11], [9.775, 1.052, 7.211], [7.253, 9.049, 10.334], [9.754, 8.386, 10.866], [3.454, 6.6, 14.889], [4.837, 8.443, 8.043], [1.781, 8.316, 11.61], [6.283, 1.078, 8.659], [0.777, 1.049, 6.624], [9.798, 7.376, 14.718], [5.702, 6.305, 5.614], [3.273, 10.45, 12.226], [5.06, 6.789, 10.087], [7.134, 6.383, 6.487], [2.341, 9.728, 11.138], [3.78, 4.45, 5.36], [2.109, 9.531, 5.499], [1.842, 8.138, 6.34], [5.511, 2.351, 8.013], [4.839, 7.548, 12.694], [2.535, 3.349, 7.313], [4.111, 5.93, 6.01], [8.011, 4.88, 10.268], [6.579, 3.515, 7.79], [3.154, 2.522, 18.762], [0.552, 1.321, 9.929], [3.028, 6.096, 11.427], [2.878, 0.633, 13.636], [8.476, 8.056, 9.945], [4.159, 5.885, 7.634], [8.142, 3.76, 7.512], [2.794, 3.078, 8.882], [2.161, 3.459, 13.863], [1.822, 5.084, 11.211], [0.344, 7.569, 11.705], [8.94, 2.442, 6.912], [2.239, 0.499, 6.197], [9.228, 8.556, 6.854], [8.087, 7.658, 6.085], [5.133, 6.892, 8.477], [8.111, 5.044, 6.487], [3.501, 2.99, 6.049], [4.367, 2.756, 9.082], [4.866, 2.257, 6.539], [1.004, 0.038, 10.779], [2.849, 6.98, 5.691], [8.174, 6.48, 10.237], [3.508, 9.333, 8.372], [3.264, 0.193, 7.478], [6.653, 6.576, 8.029], [2.259, 8.384, 7.909], [10.066, 5.832, 15.037], [0.524, 6.068, 11.085], [1.584, 4.248, 12.574], [4.849, 7.158, 14.275], [0.204, 7.961, 6.397], [2.194, 4.239, 9.867], [6.529, 4.323, 10.394], [1.675, 5.763, 17.273], [1.959, 9.994, 14.354], [8.564, 7.922, 20.793], [8.663, 4.085, 9.023], [9.152, 2.692, 11.806], [3.486, 9.65, 9.949], [8.676, 4.263, 11.678], [4.586, 6.355, 11.583], [1.928, 1.788, 9.273], [10.359, 7.648, 13.241], [9.102, 10.183, 6.602], [2.8, 1.732, 5.266], [9.939, 0.973, 8.831], [10.386, 8.008, 24.307], [10.326, 5.032, 19.042], [1.782, 0.082, 17.175], [6.885, 2.76, 24.31], [10.424, 7.532, 19.092], [1.638, 4.053, 24.681], [3.385, 1.284, 22.92], [1.612, 2.628, 20.815], [10.384, 9.259, 22.724], [3.385, 2.758, 24.308], [3.38, 3.735, 20.572], [10.387, 8.949, 20.612], [1.601, 5.172, 21.008], [6.879, 3.768, 20.575], [8.636, 1.614, 24.734], [3.385, 6.535, 22.922], [6.886, 6.534, 22.921], [8.634, 9.303, 24.682], [8.636, 5.422, 23.209], [6.956, 7.76, 18.723], [10.386, 6.537, 22.918], [1.634, 1.612, 24.732], [3.469, 9.047, 20.615], [10.305, 2.427, 18.88], [10.096, 0.932, 15.526], [8.634, 1.195, 19.464], [3.386, 8.008, 24.309], [5.135, 1.612, 24.733], [7.8, 1.868, 11.4], [5.345, 0.35, 16.851], [10.385, 1.286, 22.921], [7.562, 0.62, 15.359], [6.862, 5.257, 19.261], [5.136, 6.862, 24.734], [1.705, 6.468, 19.371], [6.884, 9.258, 22.725], [10.384, 4.009, 22.727], [10.226, 10.329, 19.096], [8.65, 6.43, 19.401], [5.79, 10.45, 14.796], [6.887, 8.007, 24.308], [8.701, 5.158, 21.057], [8.646, 2.624, 20.897], [5.131, 4.053, 24.682], [8.632, 4.054, 24.684], [6.267, 10.29, 12.809], [6.886, 1.285, 22.922], [8.606, 10.449, 21.097], [8.638, 6.862, 24.734], [5.135, 0.172, 23.209], [5.149, 6.332, 17.333], [1.941, 1.911, 13.449], [3.385, 4.008, 22.724], [10.378, 3.752, 20.622], [6.852, 9.144, 20.576], [1.634, 0.173, 23.206], [5.193, 10.356, 21.097], [5.135, 5.423, 23.209], [5.134, 9.302, 24.682], [8.634, 0.174, 23.209], [6.885, 4.007, 22.726], [5.099, 5.096, 21.1], [5.084, 6.386, 19.426], [1.633, 9.303, 24.68], [3.496, 10.451, 19.153], [8.599, 6.104, 17.294], [3.385, 9.257, 22.724], [10.385, 2.758, 24.31], [6.2, 3.455, 12.155], [1.634, 5.423, 23.209], [1.634, 6.862, 24.734], [5.109, 1.957, 11.566], [0.057, 8.337, 15.814], [8.452, 2.178, 14.872], [7.028, 10.467, 19.039], [8.239, 7.771, 14.965], [10.436, 2.444, 10.887], [3.382, 7.633, 19.096], [6.929, 7.176, 16.535], [1.613, 10.395, 21.033], [5.182, 5.103, 12.373], [8.877, 3.351, 16.249], [1.606, 1.109, 19.133], [7.015, 2.972, 13.986], [5.128, 2.628, 20.456], [4.173, 0.975, 14.476], [3.902, 4.846, 16.09], [4.86, 3.397, 16.907], [1.658, 7.916, 20.873], [3.705, 3.787, 14.2], [5.224, 1.377, 18.537], [0.757, 10.093, 15.773], [0.0, 4.685, 16.74], [9.568, 2.366, 13.329], [5.917, 6.042, 14.881], [6.186, 0.336, 10.825], [1.465, 3.76, 15.323], [7.137, 2.526, 18.844], [3.445, 5.118, 19.141], [5.24, 7.866, 20.789]]}, "structure_after_r2SCAN": {"cell_angstrom": [10.5, 10.5, 30.0], "elements": "O O Si O O O O O O O Si O O O Si Si O O Si Si O O Si Si O O Si O Si Si O Si Si Si Si Si O Si Si O Si O Si O O O O O Si O O O O O O Si O O O O O O O Si O O Si O O O O O Hf O O Hf O O O O O Hf Hf Hf O Hf O O O O Hf O O O Hf O O Hf Hf O O O O O O O Hf O O O Hf Hf Hf O O O O O O O O Hf O O O Hf Hf Hf O Hf O Hf O O Hf O O O O Hf Hf Hf O O O Nb O O O O Pa O O O Pa O O O Pa O O O Pa Nb Pa O O Pa O O O O", "tags": "0101110100101101000010010111110001110000000001010000111101111101111110002112122122111122222122111122112112122111211221212211211212222112112212211111111111111111111111111111", "positions_angstrom": [[8.918, 8.432, 8.445], [5.513, 8.339, 15.157], [9.775, 1.052, 7.211], [7.281, 9.051, 10.353], [9.791, 8.373, 10.865], [3.677, 6.372, 14.982], [4.837, 8.443, 8.043], [1.805, 8.341, 11.603], [6.283, 1.078, 8.659], [0.777, 1.049, 6.624], [9.965, 7.374, 14.76], [5.702, 6.305, 5.614], [3.343, 10.475, 12.16], [5.092, 6.804, 10.095], [7.134, 6.383, 6.487], [2.349, 9.755, 11.124], [3.78, 4.45, 5.36], [2.109, 9.531, 5.499], [1.842, 8.138, 6.34], [5.511, 2.351, 8.013], [4.886, 7.496, 12.746], [2.535, 3.349, 7.313], [4.111, 5.93, 6.01], [8.01, 4.898, 10.253], [6.579, 3.515, 7.79], [3.358, 2.26, 18.831], [0.561, 1.341, 9.917], [3.041, 6.155, 11.378], [2.986, 0.596, 13.602], [8.501, 8.062, 9.951], [4.159, 5.885, 7.634], [8.142, 3.76, 7.512], [2.794, 3.078, 8.882], [2.316, 3.425, 13.888], [1.874, 5.088, 11.233], [0.381, 7.573, 11.723], [8.94, 2.442, 6.912], [2.239, 0.499, 6.197], [9.228, 8.556, 6.854], [8.087, 7.658, 6.085], [5.133, 6.892, 8.477], [8.111, 5.044, 6.487], [3.501, 2.99, 6.049], [4.367, 2.756, 9.082], [4.866, 2.257, 6.539], [1.006, 0.081, 10.811], [2.849, 6.98, 5.691], [8.199, 6.489, 10.232], [3.508, 9.333, 8.372], [3.264, 0.193, 7.478], [6.653, 6.576, 8.029], [2.259, 8.384, 7.909], [10.22, 5.808, 15.01], [0.549, 6.046, 11.166], [1.764, 4.246, 12.611], [5.004, 6.999, 14.302], [0.204, 7.961, 6.397], [2.209, 4.235, 9.884], [6.518, 4.373, 10.388], [1.863, 5.582, 17.269], [2.072, 9.928, 14.274], [8.742, 7.681, 20.77], [8.663, 4.085, 9.023], [9.174, 2.697, 11.763], [3.473, 9.652, 9.933], [8.649, 4.258, 11.669], [4.599, 6.361, 11.584], [1.94, 1.779, 9.254], [10.413, 7.705, 13.26], [9.102, 10.183, 6.602], [2.8, 1.732, 5.266], [9.939, 0.973, 8.831], [10.584, 7.751, 24.289], [10.493, 4.786, 18.983], [1.868, 0.293, 17.041], [7.084, 2.503, 24.291], [10.621, 7.285, 19.095], [1.837, 3.796, 24.663], [3.584, 1.028, 22.901], [1.792, 2.398, 20.819], [10.582, 9.003, 22.705], [3.584, 2.502, 24.289], [3.567, 3.508, 20.554], [10.575, 8.707, 20.599], [1.809, 4.931, 20.965], [7.08, 3.518, 20.571], [8.834, 1.358, 24.715], [3.584, 6.279, 22.903], [7.085, 6.278, 22.903], [8.832, 9.046, 24.663], [8.834, 5.166, 23.19], [7.119, 7.518, 18.7], [10.585, 6.28, 22.899], [1.833, 1.356, 24.713], [3.676, 8.819, 20.587], [10.481, 2.171, 18.931], [10.114, 0.749, 15.312], [8.819, 0.957, 19.47], [3.584, 7.752, 24.29], [5.334, 1.356, 24.715], [7.843, 1.847, 11.359], [5.455, 0.149, 16.844], [10.583, 1.029, 22.902], [7.575, 0.639, 15.301], [7.078, 5.018, 19.264], [5.334, 6.606, 24.715], [1.914, 6.248, 19.366], [7.083, 9.002, 22.706], [10.583, 3.753, 22.709], [10.424, 10.083, 19.076], [8.832, 6.199, 19.398], [5.866, 10.302, 14.808], [7.085, 7.751, 24.29], [8.919, 4.919, 21.035], [8.833, 2.378, 20.917], [5.33, 3.797, 24.664], [8.83, 3.798, 24.665], [6.338, 10.249, 12.805], [7.084, 1.029, 22.903], [8.808, 10.192, 21.075], [8.836, 6.606, 24.715], [5.334, -0.084, 23.19], [5.387, 6.028, 17.302], [2.059, 1.887, 13.466], [3.584, 3.752, 22.705], [10.558, 3.515, 20.606], [7.039, 8.912, 20.558], [1.833, -0.084, 23.188], [5.378, 10.124, 21.054], [5.334, 5.166, 23.191], [5.333, 9.046, 24.663], [8.832, -0.083, 23.19], [7.084, 3.751, 22.707], [5.273, 4.866, 21.066], [5.3, 6.148, 19.407], [1.832, 9.047, 24.661], [3.649, 10.209, 19.101], [8.794, 5.948, 17.269], [3.584, 9.001, 22.706], [10.584, 2.502, 24.291], [6.246, 3.496, 12.16], [1.833, 5.166, 23.191], [1.833, 6.606, 24.715], [5.196, 1.967, 11.584], [0.328, 8.258, 15.841], [8.541, 2.131, 14.796], [7.198, 10.248, 19.023], [8.429, 7.807, 15.088], [10.455, 2.516, 10.822], [3.599, 7.392, 19.072], [7.079, 7.004, 16.51], [1.802, 10.144, 21.008], [5.127, 5.069, 12.367], [9.065, 3.224, 16.211], [1.783, 0.877, 19.17], [7.164, 3.043, 13.946], [5.33, 2.408, 20.45], [4.292, 0.865, 14.45], [3.92, 4.625, 16.274], [4.968, 3.15, 16.986], [1.869, 7.681, 20.843], [3.855, 3.68, 14.312], [5.396, 1.175, 18.541], [0.887, 10.063, 15.704], [0.087, 4.639, 16.71], [9.654, 2.332, 13.254], [6.22, 5.989, 14.8], [6.231, 0.335, 10.846], [1.599, 3.716, 15.347], [7.324, 2.282, 18.86], [3.649, 4.872, 19.06], [5.44, 7.626, 20.772]]}, "run_times": ["melt and quench of 2 cells with the learned potential PET-MAD, 64 runs (172 atoms): 2,257 to 5,533 s each on 4 vCPUs (AMD EPYC, Intel Xeon).", "r²SCAN relaxation, 128 runs (172 atoms): 308 to 2,374 s each on 16 vCPUs (AMD EPYC, Intel Xeon).", "HSE06 single point, 4 runs (172 atoms): 555 to 691 s each on 16 vCPUs (AMD EPYC)."]}